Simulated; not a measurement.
{"formula": "K2CuHgF6", "space_group": "I4/m", "property": "effective masses", "method": {"name": "r²SCAN without spin–orbit coupling or phonons, as the bare bands' conductivity masses, averaged over each edge's carriers at 300 K", "program": "The DFT code and BoltzTraP2 26.3.1", "known_error": "We have no test on magnets, whose masses depend strongly on the functional."}, "notes": ["A carrier's mass is the harmonic mean over directions.", "The distance to the next band is the least at one k-point, among the states within 0.1 eV of the edge.", "A density-of-states mass is that of one band with both spins which would hold as many carriers.", "The moments are held in their order, which a real crystal may have lost at 300 K. Another order, even of nearly the same energy, can halve or double a heavy mass.", "Coordinates of k are in the reciprocal axes of the conventional cell.", "The remaining notes are on the crystal's structure and ground state.", "r²SCAN can choose the wrong magnetic order, or give one to a crystal that really has none."], "caution": "Some of these results are doubtful; see the notes after them.", "values": {"electron_mass_mₑ": 2.4, "electron_masses_by_direction_mₑ": {"in the ab plane": 2.3, "along c": 2.6}, "electron_density_of_states_mass_mₑ": 2.2, "effective_density_of_conduction_states_at_300_K_per_cm3": 7.9e+19, "conduction_bottom_at": "zone-boundary point k = (0.5, 0.5, 0.5)", "distance_to_the_next_conduction_band_of_its_spin_eV": 1.94, "distance_to_the_conduction_bottom_of_the_other_spin_eV": 0.56, "hole_mass_mₑ": 2.9, "hole_masses_by_direction_mₑ": {"in the ab plane": 4.2, "along c": 1.8}, "hole_density_of_states_mass_mₑ": 2.2, "effective_density_of_valence_states_at_300_K_per_cm3": 7.9e+19, "valence_top_at": "Γ", "distance_to_the_next_valence_band_of_its_spin_eV": 1.01, "distance_to_the_valence_top_of_the_other_spin_eV": 0.46}, "structure": {"cell": {"a": 5.872, "c": 8.921}, "sites": [["K", "4d", 0, 0.5, 0.25], ["Cu", "2a", 0, 0, 0], ["Hg", "2b", 0, 0, 0.5], ["F", "4e", 0, 0, 0.259], ["F", "8h", 0.1565, 0.284, 0]], "relaxed_in": "r²SCAN", "starting_structure": "a calculated one from the Open Quantum Materials Database"}, "ground_state": {"method": "r²SCAN", "program": "dft", "energy_above_hull_meV_per_atom": 14, "magnetic_order": "ferromagnetic", "kind_of_order_is_decided_in_this_method": false}, "notes_on_the_results": {"notes": ["HSE06 puts the conduction bottom at Γ, so the electrons' masses may differ from these.", "The gap of these bands, 1.22 eV, is well under HSE06's, 3.66, but HSE06 can overstate the gaps of such compounds, so either may be the nearer.", "The remaining notes are on the crystal's structure and ground state.", "The magnetic order is undecided, since the lowest states are too close to rank with confidence.", "The gap depends on the order: in r²SCAN and on the same k-points, another state, with opposed spins and no net moment, has a gap that is 0.31 eV wider.", "Without a U, the gap in r²SCAN of a compound with moments on an open d shell can be several times too narrow."]}, "run_times": {"this_property": ["r²SCAN single point with band energies, 5 runs (10 atoms, 8×8×8 k-mesh, spin-polarised): from 9 s (bands at 280 k-points) to 21 s (bands at 320 k-points) on 16 vCPUs, summing to 70 s.", "BoltzTraP2, band interpolation and Boltzmann transport (10 atoms, 3 bands, 361 irreducible k-points): 5 s on 4 vCPUs (AMD EPYC).", "Together these used 19 vCPU-minutes."]}}